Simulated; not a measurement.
{"formula": "Na2Ti3O7", "space_group": "P2_1/m", "property": "relaxed structure and ground state", "method": {"name": "optB88-vdW", "program": "VASP 6.6.1", "in_general": "The crystal is relaxed with density functional theory in VASP, a plane-wave PAW code, using optB88-vdW, a nonlocal van der Waals functional, with spin. DFT starts from a learned potential's guess (PET-MAD or PET-OMat) where that lies near the starting structure, and from the starting structure too where the guess goes far. A few collinear magnetic orders are tried wherever a moment survives, and the relaxation keeps the starting symmetry unless such an order lowers it. All this is at 0 K, for perfectly ordered crystals, without zero-point energy, spin–orbit coupling or a Hubbard U. VASP gives the energies, forces and stresses, and our own optimiser moves the atoms and the cell, with the stress corrected for the finite cutoff."}, "values": {"volume_Å3_per_atom": 12.19, "density_g_per_cm3": 3.42, "formation_energy_eV_per_atom": -3.031, "band_gap_eV": 3.09, "least_direct_gap_eV": 3.11, "magnetic_order": "none"}, "structure": {"cell": {"a": 8.574, "b": 3.8, "c": 9.173, "beta": 101.8}, "sites": [["Na", "2e", -0.0006, 0.25, 0.158], ["Na", "2e", 0.1828, 0.25, 0.587], ["Ti", "2e", 0.5306, 0.25, 0.2797], ["Ti", "2e", 0.6481, 0.25, 0.9856], ["Ti", "2e", 0.7499, 0.25, 0.6762], ["O", "2e", 0.3025, 0.25, 0.3166], ["O", "2e", 0.4144, 0.25, 0.0433], ["O", "2e", 0.515, 0.25, 0.7536], ["O", "2e", 0.6486, 0.25, 0.463], ["O", "2e", 0.72, 0.25, 0.1885], ["O", "2e", 0.8269, 0.25, 0.9095], ["O", "2e", 0.9453, 0.25, 0.6527]], "relaxed_in": "optB88-vdW", "starting_structure": "a measured one from the Crystallography Open Database", "before_relaxation": {"space_group": "P2_1/m", "cell": {"a": 8.571, "b": 3.804, "c": 9.135, "beta": 101.57}, "sites": [["Na", "2e", 0.008, 0.25, 0.154], ["Na", "2e", 0.182, 0.25, 0.595], ["Ti", "2e", 0.5278, 0.25, 0.2806], ["Ti", "2e", 0.642, 0.25, 0.9811], ["Ti", "2e", 0.7467, 0.25, 0.673], ["O", "2e", 0.291, 0.25, 0.313], ["O", "2e", 0.405, 0.25, 0.031], ["O", "2e", 0.497, 0.25, 0.745], ["O", "2e", 0.64, 0.25, 0.473], ["O", "2e", 0.721, 0.25, 0.195], ["O", "2e", 0.814, 0.25, 0.885], ["O", "2e", 0.938, 0.25, 0.645]]}}, "measured": ["Measured at an unlisted temperature: a = 8.571 Å, b = 3.804 Å, c = 9.135 Å and β = 101.57° (Andersson and Wadsley, Acta Crystallographica 14, 1245, 1961; COD 2310331). The relaxed volume is 0.3% larger. In the measured cell, the relaxed fractional coordinates put every atom within 0.23 Å of its measured place."], "notes_on_the_results": {"notes": ["Relaxed Na₂Ti₃O₇: space group P2_1/m, 24 atoms in the primitive cell, 12.19 Å³ per atom, 3.42 g/cm³", "Neighbours: Na1 has 7 O at 2.45 to 2.71 Å. Na2 has 9 O (3 at 2.24 to 2.49 and 6 at 2.80 to 2.94 Å). Ti1 and Ti2 have 6 O at 1.78 to 2.20 Å [TiO₆ octahedron, uneven bonds, angles 78 to 105°]. Ti3 has 6 O (1 at 1.73 and 5 at 1.96 to 2.27 Å) [TiO₆ octahedron, uneven bonds, angles 76 to 104°]. O1 has 3 Ti (2 at 1.96 and 1 at 2.05 Å) and 2 Na at 2.71 and 2.87 Å. O2 has 4 Ti (2 at 1.98, 1 at 2.17 and 1 at 2.19 Å). O3 has 4 Ti (2 at 1.95, 1 at 2.20 and 1 at 2.27 Å, the nearest two 154° apart). O4 has 2 Ti at 1.78 and 1.97 Å (172° apart) and 2 Na at 2.49 Å. O5 has 2 Ti at 1.84 and 1.97 Å (107° apart) and 3 Na (1 at 2.47 and 2 at 2.80 Å). O6 has 2 Ti at 1.81 and 2.11 Å (106° apart) and 3 Na (1 at 2.45 and 2 at 2.57 Å). O7 has 1 Ti at 1.73 Å and 5 Na (1 at 2.24, 2 at 2.55 and 2 at 2.94 Å). The shortest Na–Ti distance is 3.03 Å, Ti–Ti 3.07 Å and Na–Na 3.47 Å.", "DFT ends in this structure both from the starting structure and from a learned potential's guess.", "Formation energy: −3.031 eV per atom, from bcc Na (space group Im-3m), hcp Ti (space group P6_3/mmc) and O₂ molecules.", "Magnetism: no moments survive from a start with parallel spins.", "Band gap (optB88-vdW): 3.09 eV, indirect, from Γ to the zone-boundary point k = (0, 0, 0.5). The least direct gap is 3.11 eV, at Γ. Here k is in the reciprocal axes of the conventional cell."]}, "run_times": {"this_calculation": ["The learned potential PET-MAD, first guess at the structure, which DFT may not use (24 atoms): 17 s on 4 vCPUs (Intel Xeon).", "VASP, optB88-vdW single point, 3 runs (24 atoms): from 70 s (16 k-points, spin-polarised, light settings) to 2.9 min (72 k-points) on 32 vCPUs, summing to 6.1 min.", "The learned potential PET-OMat, finite-difference Hessian to precondition DFT's relaxation, 2 runs (24 atoms): 10 to 14 s each on 4 vCPUs (AMD EPYC).", "VASP, optB88-vdW relaxation, 2 runs (24 atoms): 2.8 min (16 k-points, 3 steps) and 7.9 min (12 k-points, 9 steps) on 32 vCPUs (AMD EPYC).", "VASP, optB88-vdW single point with band energies (24 atoms, 36 k-points, bands at 129 k-points): 6.8 min on 32 vCPUs (Intel Xeon).", "Together these used 13 vCPU-hours."]}}